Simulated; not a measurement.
{"formula": "Ra2CeIrO6", "space_group": "Fm-3m", "property": "electric field gradients and quadrupole couplings", "method": {"name": "r²SCAN", "program": "dft", "known_error": "In our tests on 74 crystals, none a known magnet or with a U, 83 quadrupole couplings lay typically 10% from the measured ones, but small ones can be far off, and in four salts with nearly degenerate d orbitals Fe's Mössbauer splittings were mostly 1.6 to 3 times too large."}, "notes": ["The gradients are for atoms at rest. Vzz is the tensor's principal value of largest size. A coupling is the size of eQVzz/h, for the isotope's tabulated quadrupole moment Q (Stone, IAEA, INDC(NDS)-0833, 2021).", "Spin–orbit coupling is left out, which can move the gradients at and beside Ce and Ir. In our tests it moved some heavy elements' by next to nothing, and Bi's in Bi₂Se₃ by over half.", "The gradients are those of the magnetic state, whose order, uneven filling of the orbitals or slight distortion can give a site a gradient or an asymmetry that the structure's symmetry forbids. Where it makes a site's atoms differ, the largest is given. An NQR line leaves out the hyperfine field of that order, which would split it.", "The remaining notes are on the crystal's structure and ground state.", "Nearly all the compounds of Ra from which the hull is built are copies of like elements' compounds, so a missing competing phase is likelier than usual.", "r²SCAN leaves the 4f electron of trivalent Ce at the Fermi level, which can make an insulator a metal. A partly filled 4f shell has several states in r²SCAN, and a calculation can end in one that is up to 0.1 eV per atom above the lowest.", "Without a U, r²SCAN can turn an insulating oxide or halide with moments into a metal.", "The magnetic orders were compared without spin–orbit coupling, which is strong on Ir, and can change which is lowest.", "r²SCAN can give a metal moments that are too large, or that the real one lacks, and can choose the wrong order."], "caution": "The crystal's structure or ground state is in some doubt; see the notes after the results.", "structure": {"cell": {"a": 8.514}, "sites": [["Ra", "8c", 0.25, 0.25, 0.25], ["Ce", "4a", 0, 0, 0], ["Ir", "4b", 0.5, 0.5, 0.5], ["O", "24e", 0.2635, 0, 0]], "relaxed_in": "r²SCAN", "starting_structure": "a guess, made by putting other elements into another crystal's structure, with its cell estimated from like compounds, by learned potentials and a fit to DFT's volumes"}, "values": {"sites": {"Ra": {"Vzz_1e21_V_per_m2": 0.0}, "Ce": {"Vzz_1e21_V_per_m2": 0.0}, "Ir": {"Vzz_1e21_V_per_m2": 0.0}, "O": {"Vzz_1e21_V_per_m2": 6.79, "asymmetry": 0.0, "Vzz_axis": "along ⟨100⟩ (along its bonds to Ce and Ir)", "isotope": "17O", "quadrupole_coupling_size_MHz": 4.2, "highest_NQR_line_MHz": 1.26}}}, "ground_state": {"method": "r²SCAN", "program": "dft", "energy_above_hull_meV_per_atom": 0, "magnetic_order": "ferromagnetic"}, "notes_on_the_results": {"notes": ["Among the atoms of O, Vzz lies along 3 different directions.", "By Löwdin's projections, O's p orbital along the axis of Vzz holds 1.51 electrons, and the two across it 1.69 each on average. These counts move charge from anions to cations, so they compare only between sites with like neighbours, and to about 0.03 electron. In our tests an imbalance of under 0.2 electron followed the gradient poorly.", "The remaining notes are on the crystal's structure and ground state.", "The Ir ions lie on a symmetry axis and, by a rough count from the net moment, may have their d level partly filled. Uniform strains that split it led to no clearly lower state, but no run started from a Jahn–Teller distortion that alternates from ion to ion. So r²SCAN could have missed a gap that needs such a distortion, or an order of the orbitals or charges.", "Spin–orbit coupling takes the ground state's largest spin moment from 0.48 to 0.23 μB."]}, "run_times": {"this_property": ["r²SCAN single point with electric field gradients, 2 runs (10 atoms, spin-polarised): 31 s (11×11×11 k-mesh) and 35 s (14×14×14 k-mesh) on 16 vCPUs (Intel Xeon).", "r²SCAN single point (10 atoms, 8×8×8 k-mesh, spin-polarised): 83 s on 4 vCPUs (Intel Xeon).", "Together these used 23 vCPU-minutes."]}}